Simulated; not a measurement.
{"formula": "Sc8P3S4", "space_group": "C2/m", "property": "electric field gradients and quadrupole couplings", "method": {"name": "r²SCAN", "program": "dft", "known_error": "In our tests on 74 crystals, 83 quadrupole couplings of various elements lay typically 10% from the measured ones, and within 25% four times in five, though small ones can be far off."}, "notes": ["The gradients are for atoms at rest. Vzz is the tensor's principal value of largest size. A coupling is the size of eQVzz/h, for the isotope's tabulated quadrupole moment Q (Stone, IAEA, INDC(NDS)-0833, 2021). A site's number counts its element's sites in the structure's order."], "caution": "Some of these results are doubtful; see the notes after them.", "values": {"sites": {"Sc1": {"Vzz_1e21_V_per_m2": 2.02, "asymmetry": 0.99, "isotope": "45Sc", "quadrupole_coupling_size_MHz": 10.7, "highest_NQR_line_MHz": 2.06}, "Sc2": {"Vzz_1e21_V_per_m2": -2.92, "asymmetry": 0.11, "Vzz_axis": "along a (towards a neighbouring P)", "isotope": "45Sc", "quadrupole_coupling_size_MHz": 15.5, "highest_NQR_line_MHz": 3.33}, "Sc3": {"Vzz_1e21_V_per_m2": 2.51, "asymmetry": 0.85, "Vzz_axis": "along a (towards a neighbouring S)", "isotope": "45Sc", "quadrupole_coupling_size_MHz": 13.3, "highest_NQR_line_MHz": 2.64}, "Sc4": {"Vzz_1e21_V_per_m2": -1.47, "asymmetry": 0.17, "Vzz_axis": "along its bonds to P and S", "isotope": "45Sc", "quadrupole_coupling_size_MHz": 7.79, "highest_NQR_line_MHz": 1.67}, "P1": {"Vzz_1e21_V_per_m2": 0.55, "asymmetry": 0.22}, "P2": {"Vzz_1e21_V_per_m2": -0.38, "asymmetry": 0.92}, "S1": {"Vzz_1e21_V_per_m2": 0.51, "asymmetry": 0.83, "isotope": "33S", "quadrupole_coupling_size_MHz": 0.858, "highest_NQR_line_MHz": 0.476}, "S2": {"Vzz_1e21_V_per_m2": 0.43, "asymmetry": 0.81, "isotope": "33S", "quadrupole_coupling_size_MHz": 0.715, "highest_NQR_line_MHz": 0.395}, "S3": {"Vzz_1e21_V_per_m2": 0.58, "asymmetry": 0.77, "isotope": "33S", "quadrupole_coupling_size_MHz": 0.975, "highest_NQR_line_MHz": 0.533}}}, "structure": {"cell": {"a": 10.424, "b": 10.439, "c": 7.37, "beta": 134.87}, "sites": [["Sc", "4g", 0, 0.2464, 0], ["Sc", "4h", 0, 0.2528, 0.5], ["Sc", "4i", 0.2491, 0, 0.4965], ["Sc", "4i", 0.2511, 0, 0.0072], ["P", "2a", 0, 0, 0], ["P", "4f", 0.25, 0.25, 0.5], ["S", "2b", 0, 0.5, 0], ["S", "2d", 0, 0.5, 0.5], ["S", "4e", 0.25, 0.25, 0]], "relaxed_in": "r²SCAN", "starting_structure": "a calculated one from the Alexandria database"}, "ground_state": {"method": "r²SCAN", "program": "dft", "energy_above_hull_meV_per_atom": 16, "magnetic_order": "none"}, "notes_on_the_results": {"notes": ["At P1, P2, S1, S2 and S3, a coarser mesh of k-points may change the gradient by up to a quarter, or by 0.04 × 10²¹ V/m² where it is small.", "Where the asymmetry is near 1, Vzz's sign and axis say little."]}, "run_times": {"this_property": ["r²SCAN single point with electric field gradients, 2 runs (15 atoms): 11 s (300 k-points) and 24 s (9×9×9 k-mesh) on 16 vCPUs (AMD EPYC)."]}}